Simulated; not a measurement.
{"formula": "Rb2Pu2TiS6", "space_group": "C2/m", "property": "orbital make-up of the electronic states", "method": {"name": "r²SCAN+rVV10, with Löwdin's projections of the states", "program": "our DFT code", "known_error": "In our tests on 61 crystals, our DFT code and VASP agreed within 0.05 eV on a centre and 1 point on a share nine times in ten, but another choice of orbitals often changes a share by 10 to 60% of itself, and typically moves a centre by 0.1 eV, or by 0.3 for an early metal's d and 0.7 for a metal's p."}, "notes": ["Our DFT code projects the states on free atoms' orbitals, made orthogonal by Löwdin's method, and our own script averages over energy, so counts and shares are approximate.", "A shell's centre is the mean energy of the middle 80% of its filled states, over all its element's atoms, and its marks are the means around their 10% and 90% points. Its count includes its share of the bonds, so a formally empty shell has one too.", "Energies are from the valence-band top, and states are counted down to −12 eV, or −17 for Rb 4p, Pu 6d, Ti 3d and S 3p. A shell may have gaps between its marks, so its centre is a mean and needn't be a level. Weight in a distant band can pull a mark far out, and the centre too.", "In reality the 5f states of Pu are much changed by spin–orbit coupling and by correlation, which are left out, so their figures are only a rough guide.", "The shares of the highest filled and the lowest empty state are means over any states that are degenerate with them. Those within 0.3 eV can differ, since a flatter band nearby can outweigh that state.", "The rest of the states lies in shells that aren't named, such as most elements' outer s, or in no orbital, as between the atoms. Most metals' empty p shells aren't projected on, so their neighbours' counts and shares take in part of that weight.", "The d shell of Pu is wide enough to take in part of the neighbours' states, so its weight in the filled states can be too high.", "These states are calculated without spin–orbit coupling, which would split Rb 4p.", "The remaining notes are on the crystal's structure and ground state.", "A partly filled 5f shell has several states in r²SCAN, and a calculation can end in one that is up to 0.1 eV per atom above the lowest, with another gap and another ranking of the magnetic orders.", "r²SCAN puts the filled 5f levels of plutonium too high and the empty ones too low, so the real gap may be much wider than r²SCAN's.", "The ground state's two gaps alone don't show whether spin–orbit coupling has inverted the bands.", "r²SCAN+rVV10 can choose the wrong magnetic order, or give one to a crystal that really has none."], "caution": "The crystal's structure or ground state is in some doubt; see the notes after the results.", "values": {"filled_shells": {"Rb 4p": {"electrons_per_atom": 6.0, "centre_eV": -11.72, "lower_mark_eV": -12.3, "upper_mark_eV": -11.5}, "Pu 6d": {"electrons_per_atom": 2.1, "centre_eV": null, "lower_mark_eV": null, "upper_mark_eV": -2.4}, "Pu 5f": {"electrons_per_atom": 5.3, "centre_eV": -0.89, "lower_mark_eV": -2.4, "upper_mark_eV": -0.3}, "Ti 3d": {"electrons_per_atom": 2.5, "centre_eV": -3.57, "lower_mark_eV": null, "upper_mark_eV": -1.6}, "S 3p": {"electrons_per_atom": 4.7, "centre_eV": -3.14, "lower_mark_eV": -4.4, "upper_mark_eV": -2.0}}, "shares_within_0.3_eV_of_the_valence_band_top_percent": {"Pu 5f": 89, "S 3p": 8, "Ti 3d": 2, "Pu 6d": 1, "the rest": 1}, "shares_within_0.3_eV_of_the_conduction_band_bottom_percent": {"Ti 3d": 57, "Pu 5f": 27, "S 3p": 8, "Pu 6d": 4, "the rest": 4}, "shares_of_the_highest_filled_state_percent": {"Pu 5f": 56, "S 3p": 40, "Pu 6d": 2, "the rest": 1}, "shares_of_the_lowest_empty_state_percent": {"Ti 3d": 55, "Pu 5f": 23, "Pu 6d": 10, "S 3p": 7, "the rest": 5}, "other_spins_edge_below_the_valence_band_top_eV": 1.64, "other_spins_edge_above_the_conduction_band_bottom_eV": 0.41, "top_and_bottom_have_opposite_spins": false}, "structure": {"cell": {"a": 6.865, "b": 11.608, "c": 8.04, "beta": 107}, "sites": [["Rb", "4g", 0, 0.1725, 0], ["Pu", "4h", 0, 0.3331, 0.5], ["Ti", "2c", 0, 0, 0.5], ["S", "4i", 0.2356, 0, 0.3174], ["S", "8j", 0.217, 0.1512, 0.6855]], "relaxed_in": "r²SCAN+rVV10", "starting_structure": "a calculated one from the Alexandria database"}, "ground_state": {"method": "r²SCAN+rVV10", "program": "our DFT code", "energy_above_hull_meV_per_atom": 59, "magnetic_order": "ferromagnetic", "kind_of_order_is_decided_in_this_method": false}, "notes_on_the_results": {"notes": ["Part of Pu 6d lies far down, among the s bands, which pull its lower mark down to −13.0 eV, and can pull its centre too, which comes out at −5.52 eV, so neither is given as a value.", "Part of Ti 3d lies far down, among the s bands, which pull its lower mark down to −7.1 eV, so that isn't given as a value.", "The highest energy at which Rb 4p holds most of the states is −11.38 eV, and the next band begins 6.25 eV above that.", "The remaining notes are on the crystal's structure and ground state.", "The ground state's moments on plutonium are the spins alone, without the orbital moments that spin–orbit coupling brings. The real moments on plutonium, and their order, may be quite different, or they may vanish.", "The magnetic order is undecided, since the lowest states are too close to rank with confidence."]}, "run_times": {"this_property": ["Our DFT code, r²SCAN+rVV10 single point with density of states (11 atoms, 180 k-points, 800-point k-mesh for the density of states, spin-polarised): 2.5 min on 16 vCPUs (Intel Xeon)."]}}